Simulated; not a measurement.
{"material": "amorphous B₆₆Zr₁₆Al₁₃Si₅ oxynitride with 38% N", "nominal_atomic_percent": {"Al": 5.53, "B": 28.1, "N": 21.82, "O": 35.6, "Si": 2.13, "Zr": 6.81}, "how_its_cells_were_made": "The learned potential PET-MAD-S 1.6 cooled 6 melts of about 101 atoms (starting temperature 2900 to 3600 K) at 81 to 98 K/ps, with its pressure corrected to DFT's, to 45% of their starting temperature, and then to 300 K in a few ps. VASP, in r²SCAN+rVV10 without spin, then relaxed each glass's atoms and volume at 0 K. Springs kept the hot anions from pairing. So fast a quench leaves more disorder than a real glass has, and the composition may really crystallise or unmix.", "caution": "Some of these results are doubtful; see the notes after them.", "cell": "Number 5 of 6. One cell's values scatter about the glass's.", "atoms_in_the_cell": {"Al": 6, "B": 28, "N": 22, "O": 36, "Si": 3, "Zr": 6}, "structure": {"method": "A learned potential's quench, last relaxed in r²SCAN+rVV10 by our DFT code.", "cubic_cell_side_angstrom": 10.656, "positions_angstrom": {"Al": [[1.03, 0.24, 9.75], [1.63, 3.87, 9.87], [10.28, 8.2, 5.73], [1.59, 10.21, 6.53], [1.16, 7.76, 10.63], [3.28, 1.85, 0.67]], "B": [[8.78, 6.56, 8.1], [3.26, 4.23, 1.7], [2.34, 2.15, 5.82], [9.32, 6.7, 1.46], [7.73, 5.81, 10.42], [6.01, 2.41, 7.36], [3.38, 6.16, 0.19], [3.86, 8.13, 9.56], [8.08, 9.68, 1.23], [7.9, 8.31, 6.37], [5.21, 4.76, 6.32], [0.99, 2.97, 1.88], [5.68, 1.29, 5.18], [2.08, 7.49, 6.78], [2.05, 1.69, 8.15], [6.97, 0.04, 6.93], [0.25, 5.86, 7.02], [6.07, 8.82, 2.47], [10.02, 5.84, 10.15], [9.89, 4.41, 8.36], [1.56, 0.47, 3.99], [2.36, 3.48, 3.78], [6.52, 9.59, 4.71], [4.64, 3.7, 4.15], [9.64, 0.26, 5.76], [2.43, 5.24, 7.68], [4.37, 6.78, 7.55], [7.06, 2.69, 1.4]], "N": [[6.18, 1.24, 6.53], [5.8, 0.12, 4.32], [0.68, 7.16, 6.73], [7.05, 1.54, 2.24], [3.55, 3.87, 3.07], [9.57, 5.52, 7.43], [8.74, 6.33, 9.53], [7.04, 9.5, 6.09], [10.32, 9.99, 6.49], [0.02, 4.73, 9.59], [5.18, 2.36, 4.28], [8.63, 7.66, 5.3], [3.89, 5.17, 0.84], [8.19, 5.81, 1.16], [5.34, 3.65, 7.17], [8.3, 7.88, 7.69], [1.95, 0.9, 5.31], [2.84, 7.15, 10.1], [10.47, 6.67, 0.62], [6.75, 8.56, 3.72], [2.15, 3.4, 1.03], [3.01, 6.45, 7.2]], "O": [[7.35, 5.87, 3.62], [9.97, 0.61, 9.49], [4.65, 7.75, 8.5], [9.19, 7.54, 2.6], [8.51, 9.27, 0.01], [2.28, 10.3, 3.2], [2.5, 8.76, 6.54], [2.19, 0.49, 0.42], [7.81, 0.12, 8.06], [5.36, 6.01, 7.01], [8.99, 10.27, 2.1], [8.71, 3.68, 3.03], [6.45, 3.89, 1.81], [1.19, 4.84, 7.23], [9.4, 3.16, 8.15], [4.93, 4.76, 4.97], [2.96, 4.54, 8.78], [4.38, 2.53, 10.23], [0.25, 0.58, 3.5], [2.5, 3.31, 5.12], [6.57, 5.26, 9.95], [1.87, 0.31, 8.12], [0.59, 9.08, 9.6], [1.13, 3.22, 3.23], [8.98, 1.09, 5.06], [6.51, 2.4, 8.67], [7.9, 2.67, 0.31], [1.61, 8.61, 1.44], [1.52, 2.21, 9.28], [2.61, 2.37, 7.16], [4.76, 8.56, 2.31], [3.96, 9.28, 10.22], [0.53, 8.45, 4.27], [4.33, 0.97, 1.9], [10.55, 2.31, 1.47], [6.75, 9.42, 1.45]], "Si": [[5.57, 1.23, 3.0], [7.96, 7.37, 3.82], [7.66, 4.8, 2.44]], "Zr": [[8.41, 1.89, 9.23], [9.13, 1.73, 2.9], [3.37, 9.67, 1.51], [9.24, 9.31, 8.88], [5.14, 4.04, 9.29], [0.19, 9.31, 2.67]]}}, "density": {"method": "The volume that VASP's r²SCAN+rVV10 gave after the learned potential's quench.", "known_error": "It was 4% from the measured density (root mean square) in 45 oxide glasses and dense films.", "g_per_cm3": 2.72}, "thermal_conductivity": {"method": "Calculated by the harmonic theory of Allen and Feldman, in r²SCAN+rVV10 without spin, by our plane-wave PAW DFT code. That relaxed the cell's atoms again at its volume, to 0.003 eV/Å, and found its force constants by perturbation theory, at 500 eV and Γ. They were interpolated to 4×4×4 wavevectors, with the long-ranged forces of the Born charges. A mode's diffusivity sums its couplings to the others by the heat flux, and we gave that sum's delta function a Gaussian's standard deviation of 1.9 meV, which is four spacings of the lower half of the modes. The modes have Bose–Einstein statistics, and the structure is frozen at every temperature. Anharmonicity, the long free paths of sound waves, any electrons' heat and a film's interfaces are left out.", "known_error": "It usually reads low, and it failed its check on films. For about 55 bulk oxide glasses at room temperature, it gave a median 0.8 of the measured value, and 0.65 to 1.1 for eight in ten. About a quarter of those were measured as diffusivities, which we multiplied by our own heat capacities. For 19 oxide and nitride films the median was 0.8 too, but that range was 0.5 to 1.6, and it predicted the changes between one laboratory's films no better than assuming none. In–Zn and In–Ga–Zn oxides read 0.45 to 0.75, and no oxide of Hf or Zr could be checked. Other temperatures are nearly unchecked, and the cold values can be much lower still, as Si₃N₄'s was at 100 K.", "at_300_k_w_per_m_k": 0.73, "along_x_y_and_z_at_300_k_w_per_m_k": [0.572, 0.791, 0.826], "by_temperature_w_per_m_k": {"100 K": 0.343, "150 K": 0.482, "200 K": 0.586, "250 K": 0.666, "300 K": 0.73, "400 K": 0.825, "500 K": 0.89, "600 K": 0.936}}, "dielectric_response": {"method": "Perturbation theory in r²SCAN+rVV10 by our DFT code, on a shifted 2×2×2 mesh, with the ions' part from the harmonic modes at Γ. One soft mode can dominate that part in a cell.", "known_error": "These weren't themselves checked against measurements. In 356 oxide cells both constants were a median 2% above those of a method in VASP, whose static constant erred by about 25% against measured oxides. That one was 1.6 to 1.8 times too high for five of nine films with much La or Zr, and only 0.4 to 0.6 of the four highest measured constants, those of Nb₂O₅, SrTa₂O₆, LaLuO₃ and a bismuth borate.", "electronic_dielectric_constant": 3.11, "static_dielectric_constant": 6.74, "mean_born_charges_e": {"Al": 2.78, "B": 2.11, "N": -2.04, "O": -1.9, "Si": 3.41, "Zr": 4.55}}, "notes_on_the_results": {"caution": ["In this cell, as last relaxed in r²SCAN+rVV10 by our DFT code, boron has only two neighbours within 2 Å at 2 of 28 sites. The learned potential's fast quench often leaves such atoms, which a real glass needn't have. In r²SCAN+rVV10, cells with them typically have a harmonic mode at 1,800 to 2,100 cm⁻¹, which cells without them lack."]}, "run_times": ["r²SCAN+rVV10 relaxation, perturbation theory with a field and Allen–Feldman sums in our DFT code (101 atoms): 355 s on 16 vCPUs (AMD EPYC)."]}